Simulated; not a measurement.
{"formula": "PuOBr2", "space_group": "Immm", "property": "relaxed structure and formation energy", "method": {"name": "r²SCAN+rVV10", "program": "dft", "known_error": "On compounds of Pa to Cm in our tests, with or without rVV10, it missed over 50 measured formation enthalpies by 0.07 to 0.08 eV per atom and 147 volumes by 2.2% on average."}, "notes": ["The values with spin–orbit coupling rest on a further run, with no atom moved and the spins started along c. All the others leave it out. With Pa to Cm we haven't tested the coupling's effect on the formation energy against measurement, and it can differ much between functionals and between programs.", "The hull is built from a list of measured and predicted phases of these elements, in the same method. Most of those were relaxed by a learned potential and then loosely by DFT, which in a few left the potential's cell as it was.", "In our tests the cohesive energies of Th to Cm missed by up to 1 eV per atom.", "The density takes Pu's mass number as 244.", "Our list of phases has no other structure of this formula, so none was compared.", "A partly filled 5f shell has several states in r²SCAN, and a calculation can end in one that is up to 0.1 eV per atom above the lowest, with another gap and another ranking of the magnetic orders.", "The moments on plutonium are the spins alone, without the orbital moment, which opposes the spin and is usually as large or larger. The real moments on plutonium, and their order, may be quite different, or they may vanish.", "Plutonium has no stable isotope, so this crystal is radioactive.", "With spin–orbit coupling a gap in r²SCAN+rVV10 is usually too narrow, so it needn't be nearer the real one than the gap without.", "r²SCAN+rVV10 can choose the wrong magnetic order, or give one to a crystal that really has none."], "caution": "Some of these results are doubtful; see the notes after them.", "structure": {"cell": {"a": 4.109, "b": 4.341, "c": 12.35}, "sites": [["Pu", "2a", 0, 0, 0], ["O", "2b", 0, 0.5, 0.5], ["Br", "4j", 0.5, 0, 0.3485]], "relaxed_in": "r²SCAN+rVV10", "before_relaxation": {"source": "a calculated one from the Open Quantum Materials Database", "space_group": "C2/m", "cell": {"a": 14.095, "b": 4.16, "c": 4.276, "beta": 105.88}, "sites": [["Pu", "2a", 0, 0, 0], ["O", "2b", 0, 0.5, 0], ["Br", "4i", 0.1432, 0, 0.6289]]}}, "values": {"formation_energy_eV_per_atom": -2.255, "energy_above_hull_meV_per_atom": 95, "cohesive_energy_eV_per_atom": 4.63, "band_gap_eV": 0.7, "gap_is_direct": false, "least_direct_gap_eV": 1.18, "density_g_per_cm3": 6.33, "volume_Å3_per_atom": 27.54, "magnetic_order": "ferromagnetic", "kind_of_order_is_decided_in_this_method": false, "net_moment_μB_per_formula_unit": 4.0, "formation_energy_with_spin_orbit_eV_per_atom": -2.285, "band_gap_with_spin_orbit_eV": 0.55, "dimensions_of_bonding": 2, "is_polar": false, "nearest_neighbours_Å": {"Pu–O": 2.05, "Pu–Br": 2.87}, "neighbours": {"Pu": "2 O at 2.05 Å (180° apart) and 4 Br at 2.87 Å [PuO₂Br₄ octahedron, angles 82 to 98°]", "O": "2 Pu at 2.05 Å (180° apart)", "Br": "2 Pu at 2.87 Å (98° apart)"}, "lowest_mixture_of_other_formulas": [{"formula": "PuBr4", "space_group": "C2/c", "share_of_atoms": 0.625, "formation_energy_eV_per_atom": -1.583, "structure_is_by_analogy": true}, {"formula": "PuO2", "space_group": "Fm-3m", "share_of_atoms": 0.375, "formation_energy_eV_per_atom": -3.627, "structure_is_from": "the Materials Project"}], "energy_above_that_mixture_meV_per_atom": 95}, "notes_on_the_results": {"notes": ["DFT reaches this structure both by itself and after a learned potential has taken the relaxation's first steps. No distortion of lower symmetry was looked for, except any that an order of spins or orbitals brings, so the crystal may be unstable against one.", "The crystal's relaxation began in space group C2/m with 4 atoms in the primitive cell, and ended within 0.03 Å of the higher symmetry of space group Immm.", "Through its 2 O and 4 Br, Pu shares edges with 2 Pu, and corners with 2 Pu (Pu–O–Pu 180°).", "The strongest bonds, judged by their lengths, form layers, and the shortest contact between those is Br–Br at 3.85 Å.", "The formation energy is relative to distorted δ-Pu (not its usual form, antiferromagnetic in r²SCAN+rVV10, unlike the real metal), O₂ molecules and solid Br₂.", "The magnetic order is undecided, since the lowest states are too close to rank with confidence.", "The band gap is indirect, from the zone-boundary point k = (0, 0.5, 0.5) to the zone-boundary point k = (0.5, 0.5, 0). Both edges of the gap belong to the majority spin. The least direct gap within one spin lies at a point near k = (0.11, 0.44, 0). r²SCAN puts the filled 5f levels of plutonium too high and the empty ones too low, so the real gap may be much wider than r²SCAN's, as it was by 1.5 to 2 eV in our tests of three dioxides. Here k is in the reciprocal axes of the conventional cell."]}, "run_times": {"relaxation_and_ground_state": ["The learned potential PET-OMat, first guess at the structure, which DFT may not use (4 atoms): 11 s on 4 vCPUs (AMD EPYC).", "r²SCAN+rVV10 single point, 16 runs (spin-polarised): from 22 s (4 atoms, 120 k-points, light settings) to 68 s (4 atoms, 512 k-points) on 4 vCPUs (Intel Xeon), summing to 9.9 min.", "r²SCAN+rVV10 single point, 4 runs (spin-polarised): from 11 s (8 atoms, 80 k-points, light settings) to 35 s (4 atoms, 480 k-points) on 16 vCPUs (Intel Xeon), summing to 94 s.", "r²SCAN+rVV10 relaxation, 8 runs (spin-polarised): from 19 s (4 atoms, 200 k-points, 2 steps) to 2.7 min (8 atoms, 80 k-points, 12 steps) on 16 vCPUs (Intel Xeon), summing to 9.2 min.", "r²SCAN+rVV10 relaxation, 2 runs (4 atoms, spin-polarised): 1.7 min (96 k-points, 4 steps) and 2.0 min (72 k-points, 6 steps) on 4 vCPUs (Intel Xeon).", "r²SCAN+rVV10 single point with band energies (4 atoms, 392 k-points, bands at 187 k-points, spin-polarised): 20 s on 16 vCPUs (Intel Xeon).", "r²SCAN+rVV10 single point with band energies, 2 runs (4 atoms, spin-polarised): 38 s (120 k-points, bands at 17 k-points) and 74 s (392 k-points, bands at 41 k-points) on 4 vCPUs (Intel Xeon).", "r²SCAN+rVV10+SOC single point with band energies (4 atoms, 120 k-points, bands at 17 k-points): 2.1 min on 4 vCPUs (Intel Xeon).", "r²SCAN+rVV10+SOC single point with band energies (4 atoms, 120 k-points, with a search for the band edges over many further k-points): 76 s on 16 vCPUs (Intel Xeon).", "Together these used 4.5 vCPU-hours."]}}